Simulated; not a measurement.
{"formula": "Cs2RbK3Br6", "space_group": "C2/m", "property": "Bader charges", "method": {"name": "r²SCAN+rVV10, with Bader's analysis of the density", "program": "our DFT code", "known_error": "In our tests on over 100 crystals, our DFT code's and VASP's mean charges of an element differed by 0.01 e in the median, and by about 0.3 e at most, in perchlorates, where our DFT code's match a calculation with all the electrons."}, "notes": ["A Bader charge is not an oxidation state: in a salt it's usually smaller, and in an alloy it also counts how the atoms share the space.", "Our own script averages the atoms' charges, and gives any maximum of the density on a bond between two like atoms of a non-metal or metalloid to those atoms.", "The remaining notes are on the crystal's structure and ground state.", "The gap of a halide in r²SCAN+rVV10 is typically 25 to 35% too narrow, by our tests."], "structure": {"cell": {"a": 21.093, "b": 4.79, "c": 9.708, "beta": 104.15}, "sites": [["Cs", "4i", 0.3334, 0, 0.6654], ["Rb", "2a", 0, 0, 0], ["K", "2c", 0, 0, 0.5], ["K", "4i", 0.333, 0, 0.1633], ["Br", "4i", 0.1598, 0, 0.6019], ["Br", "4i", 0.1692, 0, 0.0672], ["Br", "4i", 0.4939, 0, 0.254]], "relaxed_in": "r²SCAN+rVV10", "starting_structure": "a calculated one from the Alexandria database"}, "values": {"mean_charges_e": {"Cs": 0.82, "Rb": 0.84, "K": 0.84, "Br": -0.84}, "mean_basin_volumes_Å3": {"Cs": 39.7, "Rb": 30.3, "K": 22.6, "Br": 48.4}}, "ground_state": {"method": "r²SCAN+rVV10", "program": "our DFT code", "energy_above_hull_meV_per_atom": 25, "magnetic_order": "none"}, "run_times": {"this_property": ["Our DFT code, r²SCAN+rVV10 single point with Bader charges (12 atoms, 96 k-points): 19 s on 16 vCPUs (Intel Xeon)."]}}